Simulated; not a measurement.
{"formula": "Cs2MnSiS4", "space_group": "Fddd", "property": "magnetic ordering temperature, exchange couplings and magnons", "method": {"name": "r²SCAN+rVV10 fit to collinear orders' energies, with a classical Monte Carlo", "program": "The DFT code and UppASD 6.0.2", "known_error": "On insulators in our tests, it came within a quarter of the measured ordering temperature for 8 of 17, and was mostly too high."}, "notes": ["These values belong to the calculated collinear order, which may well not be the real one, and another order would have others.", "The couplings are from the energies of collinear orders, with the relaxed crystal held. 11 runs were made, in cells of up to 32 atoms. The k-meshes have 10 to 20 points.", "The model leaves out anisotropy, which can hold a collinear order against a small gain.", "The Curie–Weiss temperature is much rougher than an ordering temperature, and can have the wrong sign where couplings compete.", "A coupling's neighbours are the number of such pairs that an atom of its first site has, on average.", "With the same couplings, quantum spins S would have mean-field and Curie–Weiss temperatures (S + 1)/S times as large as these classical ones.", "For Cr, Mn, Fe and Ni, r²SCAN's couplings are about 1.2 to 2.2 times too strong (judging by Alaei et al., arXiv:2504.15764). Classical spins order too low, which partly hides that in the temperature.", "The remaining notes are on the crystal's structure and ground state.", "Without a U, the gap in r²SCAN+rVV10 of a compound with moments on an open d shell can be several times too narrow.", "r²SCAN+rVV10 can choose the wrong magnetic order, or give one to a crystal that really has none."], "caution": "Some of these results are doubtful; see the notes after them.", "structure": {"origin_choice": 2, "cell": {"a": 5.849, "b": 13.452, "c": 24.434}, "sites": [["Cs", "16g", 0.125, 0.125, 0.3009], ["Mn", "8a", 0.125, 0.125, 0.125], ["Si", "8b", 0.125, 0.125, 0.625], ["S", "32h", 0.0922, 0.2841, 0.8254]], "relaxed_in": "r²SCAN+rVV10", "starting_structure": "a calculated one from the Alexandria database"}, "values": {"neel_temperature_K": null, "mean_field_temperature_K": null, "curie_weiss_temperature_K": -44, "model_keeps_the_order": false, "magnon_bandwidth_meV": null, "mean_spins_with_what_they_induce_μB": {"Mn": 5.0}, "chief_couplings": [{"pair": "Mn–Mn", "distance_Å": 5.85, "neighbours": 2, "spins": "opposed", "J_meV": -4.38}, {"pair": "Mn–Mn", "distance_Å": 7.12, "neighbours": 4, "spins": "25% opposed", "J_meV": -0.01}, {"pair": "Mn–Mn", "distance_Å": 7.33, "neighbours": 4, "spins": "half opposed", "J_meV": -0.15}, {"pair": "Mn–Mn", "distance_Å": 8.24, "neighbours": 4, "spins": "75% opposed", "J_meV": -0.49}]}, "ground_state": {"method": "r²SCAN+rVV10", "program": "dft", "energy_above_hull_meV_per_atom": 13, "magnetic_order": "antiferromagnetic"}, "notes_on_the_results": {"notes": ["They are fitted to E = −Σ J e·e over pairs of unit vectors, so a positive J favours parallel spins. There are 4 couplings, out to 8.2 Å, which take in those of longer bonds. The fit misses the energies by 0.00 meV per spin, where those energies span 11 meV per spin.", "All of one atom's couplings add up to: Mn +9.72 meV. In such a sum each counts as positive where it favours this order. In the model, parallel spins lie 11 meV per spin above this order, with the structure held.", "Cooled in UppASD, the model ends in a spiral or canted state, 0.24 meV per spin below this order. That gain is 4.8% of the cooled state's energy. In that state the Mn–Mn pairs at 7.33 Å that are parallel in this order have a mean cosine of −0.14, and the Mn–Mn pairs at 8.24 Å that are parallel in this order have a mean cosine of −0.78.", "In a classical Monte Carlo (UppASD) the cooled state orders at 16 K, against 39 K in mean field. Since that state isn't the collinear order that was calculated, neither of its temperatures is given as a value."]}, "run_times": {"this_property": ["r²SCAN+rVV10 single point, 9 runs (32 atoms, spin-polarised): from 11 s to 32 s (both of those: 12 k-points) on 16 vCPUs (Intel Xeon), summing to 2.9 min.", "r²SCAN+rVV10 single point, 2 runs (16 atoms, 20 k-points, spin-polarised): 20 to 25 s each on 4 vCPUs (Intel Xeon).", "UppASD, classical Heisenberg Monte Carlo temperature scan with the model's ground state (4 spins and 28 couplings per cell, supercells of some thousands of spins): 42 s on 16 vCPUs (AMD EPYC).", "Together these used 60 vCPU-minutes."]}}